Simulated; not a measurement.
{"material": "rutile TiO₂ with 2 Al for Ti and 1 O vacancy in 16 formula units, in the lowest arrangement found, stress-free", "wanted": "its energy against competing phases", "series": ["rutile TiO₂ with n times 2 Al for Ti and 1 O vacancy, in the lowest arrangement found, stress-free: the share changes", "rutile TiO₂ with 2 M for Ti and 1 O vacancy in 16 formula units, in the lowest arrangement found, stress-free: M changes", "rutile TiO₂ with 2 Al for Ti in 16 formula units, made neutral, in the lowest arrangement found, stress-free: what makes it neutral changes"], "method": "Plane-wave PAW DFT in VASP 6.6.1 (a patched build, r10), at 0 K and without spin, in a neutral periodic cell, Ti₁₄Al₂O₃₁. It has a cutoff of 600 eV, mostly the GW potentials, a correction for Pulay stress, and 8 k-points, moved a quarter of a step off Γ. The learned potential PET-MAD relaxed all 44 distinct arrangements of the added and missing atoms. It then searched for distortions from 218 shaken starts, and PBEsol relaxed its lowest 4 minima and went on from the lowest. The arrangements had two searches, of which the second and longer favoured symmetric ones, and replaced the first only if PBEsol put it 3 meV per formula unit lower. Each functional relaxed the atoms and the lattice itself, and went on downhill wherever a vibration at Γ was unstable, alone or with a strain, whose stiffness was taken from the learned potential. So only distortions with this cell's period were tried. Each other phase has its own search and relaxations, in a cell and on a k-mesh of its own. The α-PbO₂-type, brookite and corundum cells had no test of their vibrations in DFT. HSE06's energies are for the r²SCAN+rVV10 structures, as PBEsol's on a fine k-mesh plus the hybrid's change from it on a coarse one.", "definitions": "A formula unit is that of the undoped host, TiO₂, with its share of any added or missing atoms. Energies have no zero-point or thermal part, and no surfaces. A cell's framework is the bonds of the cations on Ti's sites, up to 1.3 times each one's mean length. The cell counts as its phase while it keeps most of the ideal framework's bonds, gains few others, and keeps roughly its shape, so it may be tilted, distorted, or rebuilt around a dopant. Coordinations are Hoppe's effective ones. Other compounds of these elements, which weren't tried, may lie lower.", "known_errors": ["Against measurements, where the first method is judged by marks that were set beforehand.", "The enthalpy from undoped rutile to anatase, brookite and α-PbO₂-type TiO₂, in r²SCAN+rVV10, PBEsol, the LDA and HSE06: 3 changes are off by 169%, 287%, 240% and 305% of their mean size (mark 50%); the sign is right in 0, 0, 0 and 0 of 3 (mark 100%). That misses.", "No energy of splitting has a check against measurements.", "Every method here puts undoped anatase, brookite and α-PbO₂-type TiO₂ below rutile, though all three are measured to lie above it.", "In four cases, finer k-meshes moved these energies by up to 1.5 meV per formula unit (6% of that difference), and HSE06's by up to 4 meV (1% of that one).", "A doped cell is one arrangement, and not an average over them. So the arrangement, and the cell's shape, can decide the sign of a change, and of a trend with the share.", "The learned potential slightly favours polar forms. Of the first 135 cells that were searched again from another seed, two ended lower, by 1 and 4 meV per formula unit. "], "a_formula_unit_could_split_into": {"rutile TiO₂": 0.875, "corundum Al₂O₃": 0.063}, "the anatase phase's energy over the rutile one's, in meV per formula unit": {"r²SCAN+rVV10": 30.5, "PBEsol": -24.5, "LDA": 7.1, "HSE06": -64.5, "methods_agree_on_the_sign": "no"}, "the α-PbO₂-type phase's energy over the rutile one's, in meV per formula unit": {"r²SCAN+rVV10": 24.6, "PBEsol": 30.7, "LDA": 21.7, "HSE06": 42.4, "methods_agree_on_the_sign": "yes"}, "the brookite phase's energy over the rutile one's, in meV per formula unit": {"r²SCAN+rVV10": 6.5, "PBEsol": -15.7, "LDA": -7.1, "HSE06": -18.3, "methods_agree_on_the_sign": "no"}, "its energy over the compounds into which it could split, in meV per formula unit": {"r²SCAN+rVV10": 97.3, "PBEsol": 81.1, "LDA": 97.1, "HSE06": 81.3, "methods_agree_on_the_sign": "yes"}, "changes": {"from": "rutile TiO₂, stress-free", "the anatase phase's energy over the rutile one's, in meV per formula unit": {"r²SCAN+rVV10": 34.8, "PBEsol": 38.3, "LDA": 41.7, "HSE06": 26.8, "methods_agree_on_the_sign": "yes"}, "the α-PbO₂-type phase's energy over the rutile one's, in meV per formula unit": {"r²SCAN+rVV10": 51.2, "PBEsol": 53.1, "LDA": 50.2, "HSE06": 48.6, "methods_agree_on_the_sign": "yes"}, "the brookite phase's energy over the rutile one's, in meV per formula unit": {"r²SCAN+rVV10": 22.2, "PBEsol": 25.6, "LDA": 24.3, "HSE06": 22.5, "methods_agree_on_the_sign": "yes"}}, "each_phase_in_r²SCAN+rVV10": {"rutile": {"space_group": "Fmm2", "a_b_c_A": [4.568, 4.568, 2.941], "volume_per_formula_unit_A3": 30.68, "mean_bond_A_and_coordination": {"Al": [1.901, 5.9], "Ti": [1.936, 5.6]}, "framework's_bonds": {"ideal": 93, "lost": 0, "new": 0}, "largest_shift_from_an_ideal_site_A": 0.39, "HSE06_gap_eV": 3.51}, "anatase": {"space_group": "P2/m", "a_b_c_A": [3.72, 3.811, 9.612], "volume_per_formula_unit_A3": 34.07, "mean_bond_A_and_coordination": {"Ti": [1.933, 5.8], "Al": [1.855, 5.0]}, "framework's_bonds": {"ideal": 93, "lost": 1, "new": 0}, "largest_shift_from_an_ideal_site_A": 1.21, "HSE06_gap_eV": 3.92}, "α-PbO₂-type": {"space_group": "P1", "a_b_c_A": [4.522, 5.477, 4.871], "volume_per_formula_unit_A3": 30.15, "mean_bond_A_and_coordination": {"Ti": [1.935, 5.4], "Al": [1.841, 4.9]}, "framework's_bonds": {"ideal": 93, "lost": 0, "new": 0}, "largest_shift_from_an_ideal_site_A": 0.4, "HSE06_gap_eV": 4.19}, "brookite": {"space_group": "P1", "a_b_c_A": [9.13, 5.428, 5.11], "volume_per_formula_unit_A3": 31.65, "mean_bond_A_and_coordination": {"Al": [1.87, 5.4], "Ti": [1.931, 5.5]}, "framework's_bonds": {"ideal": 93, "lost": 0, "new": 0}, "largest_shift_from_an_ideal_site_A": 0.35, "HSE06_gap_eV": 4.03}, "rutile TiO₂": {"space_group": "P4_2/mnm", "a_b_c_A": [4.584, 4.584, 2.951], "volume_per_formula_unit_A3": 31.0, "mean_bond_A_and_coordination": {"Ti": [1.954, 6.0]}, "framework's_bonds": {"ideal": 48, "lost": 0, "new": 0}, "largest_shift_from_an_ideal_site_A": 0.0, "HSE06_gap_eV": 3.4}, "corundum Al₂O₃": {"space_group": "R-3c", "a_b_c_A": [4.75, 4.75, 12.963], "volume_per_formula_unit_A3": 42.21, "mean_bond_A_and_coordination": {"Al": [1.899, 5.8]}, "framework's_bonds": {"ideal": 24, "lost": 0, "new": 0}, "largest_shift_from_an_ideal_site_A": 0.0, "HSE06_gap_eV": 8.2}}, "run_times": ["a search with the learned potential PET-MAD, 6 runs (10 to 47 atoms): 32 to 370 s each on 16 vCPUs (AMD EPYC, Intel Xeon).", "a search with the learned potential PET-MAD, 4 runs (47 atoms): 250 to 489 s each on 32 vCPUs (AMD EPYC, Intel Xeon).", "PBEsol relaxation in VASP, 24 runs (47 atoms): 126 to 1,021 s each on 32 vCPUs (AMD EPYC, Intel Xeon).", "PBEsol forces on displaced atoms in VASP, 17 runs (47 atoms): 895 to 2,629 s each on 32 vCPUs (AMD EPYC, Intel Xeon).", "r²SCAN+rVV10 relaxation in VASP, 5 runs (47 atoms): 513 to 1,825 s each on 32 vCPUs (AMD EPYC, Intel Xeon).", "PBEsol permittivity and Born charges by perturbation theory in VASP, 3 runs (47 atoms): 2,577 to 4,740 s each on 32 vCPUs (AMD EPYC).", "r²SCAN+rVV10 forces on displaced atoms in VASP, 10 runs (47 atoms): 785 to 2,302 s each on 32 vCPUs (AMD EPYC, Intel Xeon).", "r²SCAN+rVV10 relaxation under constant forces in VASP, 3 runs (47 atoms): 1,192 to 2,195 s each on 32 vCPUs (AMD EPYC, Intel Xeon).", "r²SCAN+rVV10 levels on a fine mesh in VASP (47 atoms): 775 s on 32 vCPUs (AMD EPYC).", "PBEsol relaxation under constant forces in VASP, 3 runs (47 atoms): 478 to 1,297 s each on 32 vCPUs (AMD EPYC).", "PBEsol levels on a fine mesh in VASP, 5 runs (47 atoms): 510 to 1,058 s each on 32 vCPUs (AMD EPYC).", "LDA relaxation in VASP, 4 runs (47 atoms): 99 to 993 s each on 32 vCPUs (AMD EPYC, Intel Xeon).", "LDA forces on displaced atoms in VASP, 5 runs (47 atoms): 299 to 1,568 s each on 32 vCPUs (AMD EPYC).", "LDA permittivity and Born charges by perturbation theory in VASP (47 atoms): 2,703 s on 32 vCPUs (AMD EPYC).", "LDA relaxation under constant forces in VASP (47 atoms): 1,160 s on 32 vCPUs (AMD EPYC).", "LDA levels on a fine mesh in VASP (47 atoms): 713 s on 32 vCPUs (AMD EPYC).", "HSE06 single point in VASP, 6 runs (10 to 47 atoms): 59 to 1,641 s each on 32 vCPUs (AMD EPYC, Intel Xeon).", "dielectric-dependent hybrid single point in VASP (47 atoms): 1,120 s on 32 vCPUs (Intel Xeon).", "PBEsol relaxation in VASP, 6 runs (10 to 24 atoms): 11 to 577 s each on 16 vCPUs (AMD EPYC, Intel Xeon).", "PBEsol forces on displaced atoms in VASP, 8 runs (24 atoms): 512 to 931 s each on 16 vCPUs (AMD EPYC, Intel Xeon).", "r²SCAN+rVV10 relaxation in VASP, 2 runs (10 to 24 atoms): 203 to 1,492 s each on 16 vCPUs (AMD EPYC).", "PBEsol permittivity and Born charges by perturbation theory in VASP (24 atoms): 1,226 s on 16 vCPUs (AMD EPYC).", "r²SCAN+rVV10 forces on displaced atoms in VASP, 2 runs (24 atoms): 730 to 773 s each on 16 vCPUs (Intel Xeon).", "LDA relaxation in VASP, 2 runs (10 to 24 atoms): 18 to 877 s each on 16 vCPUs (AMD EPYC, Intel Xeon).", "LDA forces on displaced atoms in VASP (24 atoms): 286 s on 16 vCPUs (Intel Xeon).", "PBEsol levels on a fine mesh in VASP, 2 runs (10 to 24 atoms): 49 to 295 s each on 16 vCPUs (AMD EPYC, Intel Xeon)."]}